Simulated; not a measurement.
{"formula": "NiAsP", "space_group": "Pmn2_1", "property": "Bader charges", "method": {"name": "r²SCAN, with Bader's analysis of the density", "program": "our DFT code", "known_error": "In our tests on over 100 crystals, our DFT code's and VASP's mean charges of an element differed by 0.01 e in the median, and by about 0.3 e at most, in perchlorates, where our DFT code's match a calculation with all the electrons."}, "notes": ["A Bader charge is not an oxidation state: in a salt it's usually smaller, and in an alloy it also counts how the atoms share the space.", "Our own script averages the atoms' charges, and gives any maximum of the density on a bond between two like atoms of a non-metal or metalloid to those atoms.", "Electrons between the atoms, as in an electride, count as an atom's unless the density has a maximum there."], "values": {"mean_charges_e": {"Ni": 0.13, "As": 0.05, "P": -0.18}, "mean_basin_volumes_Å3": {"Ni": 11.0, "As": 17.4, "P": 16.5}}, "structure": {"cell": {"a": 3.512, "b": 4.56, "c": 5.609}, "sites": [["Ni", "2a", 0, 0.2321, 0], ["As", "2a", 0, 0.4512, 0.3785], ["P", "2a", 0, 0.0453, 0.6302]], "relaxed_in": "r²SCAN", "starting_structure": "a calculated one, made by putting other elements into a structure from the Materials Project or the Crystallography Open Database and relaxing it with the learned potential PET-OMat"}, "ground_state": {"method": "r²SCAN", "program": "our DFT code", "energy_above_hull_meV_per_atom": 21, "magnetic_order": "none"}, "run_times": {"this_property": ["Our DFT code, r²SCAN single point with Bader charges (6 atoms, 960 k-points): 45 s on 4 vCPUs (AMD EPYC)."]}}